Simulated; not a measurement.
{"formula": "C14H7Cl2FN2O3", "space_group": "P-1", "property": "band gap", "method": {"name": "HSE06, without phonons or spin–orbit coupling, but for the values that name the coupling", "program": "dft", "known_error": ""}, "notes": ["Coordinates of k are in the reciprocal axes of the conventional cell."], "caution": "The crystal's structure or ground state is in some doubt; see the notes after the results.", "values": {"band_gap_eV": 3.2, "gap_type": "indirect, but nearly direct", "valence_top_at": "zone-boundary point k = (0, 0.5, 0.5)", "conduction_bottom_at": "zone-boundary point k = (0.5, 0.5, 0.5)", "least_direct_gap_eV": 3.22, "least_direct_gap_at": "zone-boundary point k = (0, 0.5, 0.5)", "band_gap_with_spin_orbit_eV": 3.2}, "structure": {"cell": {"a": 8.467, "b": 9.208, "c": 9.7, "alpha": 65.64, "beta": 76.98, "gamma": 70.14}, "sites": [["C", "2i", -0.0015, 0.4234, 0.3786], ["C", "2i", 0.0528, 0.7151, 0.5162], ["C", "2i", 0.0736, 0.1429, 0.5733], ["C", "2i", 0.1006, 0.4447, 0.7268], ["C", "2i", 0.2192, 0.7147, 0.518], ["C", "2i", 0.2586, 0.4533, 0.7343], ["C", "2i", 0.2491, 0.0361, 0.1395], ["C", "2i", 0.2342, 0.9528, 0.9517], ["C", "2i", 0.2774, 0.8746, 0.2483], ["C", "2i", 0.2607, 0.7891, 0.0517], ["C", "2i", 0.3145, 0.5892, 0.6341], ["C", "2i", 0.2841, 0.7492, 0.2012], ["C", "2i", 0.437, 0.8548, 0.4373], ["C", "2i", 0.4615, 0.7705, 0.604], ["H", "2i", 0.0546, 0.3408, 0.8064], ["H", "2i", 0.1967, 0.1649, 0.5632], ["H", "2i", 0.2161, 0.9872, 0.8343], ["H", "2i", 0.3379, 0.3548, 0.8196], ["H", "2i", 0.3087, 0.6221, 0.2802], ["H", "2i", 0.3588, 0.8282, 0.6725], ["H", "2i", 0.4182, 0.2278, 0.3766], ["O", "2i", 0.0526, 0.0067, 0.6517], ["O", "2i", 0.4661, 0.6, 0.6479], ["O", "2i", 0.4693, 0.071, 0.6592], ["N", "2i", 0.2299, 0.0725, -0.0032], ["N", "2i", 0.2988, 0.831, 0.4034], ["Cl", "2i", 0.2315, 0.2031, 0.1861], ["Cl", "2i", 0.2657, 0.6364, -0.0103], ["F", "2i", 0.1575, 0.4256, 0.3777]], "relaxed_in": "r²SCAN+rVV10", "starting_structure": "a measured one from the Crystallography Open Database"}, "ground_state": {"method": "r²SCAN+rVV10", "program": "dft", "energy_above_hull_meV_per_atom": 345, "band_gap_eV": 2.37, "magnetic_order": "none"}, "notes_on_the_results": {"notes": ["Spin–orbit coupling doesn't change the gap in r²SCAN on this structure, and so is taken not to change HSE06's.", "The remaining notes are on the crystal's structure and ground state.", "The crystal's relaxation moved far from the starting structure.", "Its volume ends 6% smaller than in the measured structure from which it began. The calculation leaves out thermal and zero-point expansion."]}, "run_times": {"this_property": ["HSE06 single point with band energies (58 atoms, 18 k-points, bands at 6 k-points): 32 s on 32 vCPUs (Intel Xeon).", "r²SCAN single point, 2 runs (58 atoms): 13 s (64 k-points) and 14 s (18 k-points) on 16 vCPUs.", "r²SCAN single point with band energies, 2 runs (58 atoms, 18 k-points): 13 s (bands at 44 k-points) and 73 s (bands at 68 k-points) on 16 vCPUs (AMD EPYC).", "r²SCAN+SOC single point with band energies (58 atoms, 18 k-points, with a search for the band edges over many further k-points): 38 s on 16 vCPUs (Intel Xeon).", "Together these used 57 vCPU-minutes.", "Of these, the runs added for a study of the band edges with spin–orbit coupling (methods run: r²SCAN, r²SCAN+SOC) used 40 vCPU-minutes.", "A calculation may also rest on runs that weren't added for it."]}}